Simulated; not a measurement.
{"material": "Pm-3m HoRh(110) on I4₁/amd YSi₂(001)", "family": "joints between two conductors", "design": {"substrate": "YSi2", "film": "HoRh", "fit": 1}, "method": "One abrupt interface between two stoichiometric slabs in vacuum, at 0 K, with the film strained to the substrate. Indices are on the axes of each space group's standard setting. Each crystal was relaxed beforehand in r²SCAN+rVV10 in VASP. The learned potential PET-MAD ranked its faces and endings, and with D3 chose the arrangement, and but for magnetic metals and some other magnets set the film's thinning and inner displacements and each slab's far face, which DFT holds as they are. r²SCAN+rVV10 in our DFT code (PAW, 480 eV, dipole correction) relaxed up to 6 Å on each side of the interface, and the same atoms of each slab alone, for up to three pairs of endings. The values are those of the pair with the highest work of separation less the cost of its two cuts, which is the potential's less what the bare slabs gain in DFT.", "check_against_measurements": {"summary": "The works were compared with published values for 30 pairs. The 6 pairs of solid elements, whose values rest on estimated surface energies, were 0.27 J/m² off (root mean square), but the 24 of a metal on a carbide, nitride or boride, mostly measured as liquid drops and then raised by 28% (the median by which the solid metals' calculated surface energies exceed their liquids' measured surface tensions), were 1.3 J/m² too high on average, and their differences hardly beat predicting none (1.15 against 1.26 J/m²). The work functions of 41 faces, nearly all of elements, were 0.31 eV off, and 0.11 eV too low on average. Works between other compounds, and the distance, are unchecked. About a fifth of the library was added after this comparison: most of its magnets, ordered alloys and semimetals, every crystal of over 24 atoms, and those with Pr, Nd or a noble gas.", "properties": {"work of separation": {"bar": "missed, with an error in a change of 1.18 J/m², against a bar of 0.45 and 1.44 for predicting no change", "least_change_taken_as_resolved": "1.45 J/m²"}, "contact potential": {"bar": "missed, with an error in a change of 0.41 eV, against a bar of 0.30 and 0.82 for predicting no change", "least_change_taken_as_resolved": "0.45 eV"}}}, "known_limit": "Where our DFT code holds a lanthanide's 4f shell in the core, it uses pslibrary's PAW files with an added f projector. That projector was set by agreement with VASP, so a repeat in VASP isn't wholly independent.", "warnings": ["The 4f electrons of Ho are held in the core, as for a trivalent atom, by pslibrary's PAW files with an added f projector that was set by agreement with VASP.", "Nothing tests how far the two crystals would react in time, or whether this interface could be grown. Other faces, endings or oxygen contents can give very different values."], "caution": "Some of these results are doubtful; see the notes after them.", "substrate": {"formula": "YSi2", "space_group": "I4_1/amd", "lattice_lengths_A": [3.953, 3.953, 14.593], "face": "(001)", "cells_in_the_ending": 1, "outer_planes_before_relaxing": "Si, Y at 1.2 Å, Si at 2.4 Å", "on_the_relaxed_bare_face": "each element's outermost atom lies at a depth of 0.0 Å for Si and 1.1 Å for Y", "bare_work_function_eV": 4.49}, "film": {"formula": "HoRh", "space_group": "Pm-3m", "lattice_lengths_A": [3.374, 3.374, 3.374], "face": "(110)", "cells_in_the_ending": 1, "outer_planes_before_relaxing": "HoRh, HoRh at 2.4 Å", "on_the_relaxed_bare_face": "each element's outermost atom lies at a depth of 0.0 Å for Ho and 0.3 Å for Rh", "note": "The lattice lengths are the unstrained crystal's, and the bare levels the strained film's.", "bare_work_function_eV": 3.79}, "fit": "6 cells of HoRh(110) on 6 of YSi₂(001), with [1-12] along [010], in 93.7 Å² and 132 atoms; the film is strained by +1.5% and −4.3% in the plane and +1.8% along its normal", "values": {"work_of_separation_J_per_m2": 2.6, "shortest_distance_across_A": 2.28, "contact_potential_eV": -0.7}, "standard_errors": {}, "definitions": {"work_of_separation_J_per_m2": "The energy to part the interface into two relaxed slabs, with the film still strained.", "shortest_distance_across_A": "The shortest distance between an atom of the substrate and one of the film.", "contact_potential_eV": "The film's work function less the substrate's, on the bare faces that join."}, "search": ["the learned potential PET-MAD, with D3's dispersion, relaxed 32 placings, and has a work of separation of 2.61 J/m² for this one", "YSi₂ ends, before relaxing and in one cell of its face, in Si, Y at 1.2 Å, Si at 2.4 Å", "HoRh ends, before relaxing and in one cell of its face, in HoRh, HoRh at 2.4 Å", "the potential has no spin, and was given Y in place of Ho"], "other_endings": [], "bonding": "shortest distance across 2.28 Å (Rh–Si, the film's atom first); contacts within 1.17 times their covalent radii and 0.7 Å of both atoms' shortest: Rh–Si 9.6 per nm² at 2.28–2.43 Å, Ho–Si 7.5 per nm² at 2.68–3.05 Å, Rh–Y 1.1 per nm² at 2.99 Å, Ho–Y 2.1 per nm² at 3.57–3.60 Å", "structure": {"cell_A": [[7.905, 0.0, 0.0], [0.0, 11.858, 0.0], [0.0, 0.0, 38.4]], "symbols": "Si Y Si Si Y Si Si Y Si Si Y Si Si Y Si Si Y Si Si Y Si Si Y Si Si Y Si Si Y Si Si Y Si Si Y Si Si Y Si Si Y Si Si Y Si Si Y Si Si Y Si Si Y Si Si Y Si Si Y Si Si Y Si Si Y Si Si Y Si Si Y Si Ho Rh Ho Rh Ho Rh Ho Rh Ho Rh Ho Rh Ho Rh Ho Rh Ho Rh Ho Rh Ho Rh Ho Rh Ho Rh Ho Rh Ho Rh Ho Rh Ho Rh Ho Rh Ho Rh Ho Rh Ho Rh Ho Rh Ho Rh Ho Rh Ho Rh Ho Rh Ho Rh Ho Rh Ho Rh Ho Rh", "substrate_atoms": 72, "positions_from_the_learned_potential_A": [[1.98, 11.85, 6.69], [0.0, 1.97, 7.78], [1.98, 11.85, 8.98], [1.98, 1.97, 10.23], [7.91, 11.86, 11.42], [1.98, 1.98, 12.53], [0.0, 1.98, 13.79], [1.98, 0.0, 14.91], [0.06, 1.93, 16.13], [0.01, 11.84, 17.43], [1.92, 1.92, 18.77], [4.04, 3.45, 20.09], [1.98, 3.95, 6.69], [0.0, 5.93, 7.78], [1.98, 3.95, 8.98], [1.98, 5.93, 10.23], [7.91, 3.95, 11.42], [1.98, 5.93, 12.53], [0.0, 5.93, 13.79], [1.98, 3.96, 14.91], [7.87, 5.97, 16.08], [7.88, 3.97, 17.25], [1.94, 5.96, 18.26], [3.75, 7.8, 19.64], [1.98, 7.9, 6.69], [0.0, 9.88, 7.78], [1.98, 7.9, 8.98], [1.98, 9.88, 10.23], [7.91, 7.9, 11.42], [1.98, 9.88, 12.53], [0.0, 9.88, 13.79], [1.98, 7.9, 14.91], [0.01, 9.88, 16.13], [7.86, 7.89, 17.4], [1.95, 9.87, 18.43], [4.03, 11.72, 19.54], [5.93, 11.85, 6.69], [3.96, 1.97, 7.78], [5.93, 11.85, 8.98], [5.93, 1.97, 10.23], [3.95, 11.86, 11.42], [5.93, 1.98, 12.53], [3.95, 1.98, 13.79], [5.94, 0.01, 14.94], [3.93, 2.08, 16.18], [3.93, 0.02, 17.26], [6.0, 1.97, 18.42], [0.09, 4.18, 19.5], [5.93, 3.95, 6.69], [3.96, 5.93, 7.78], [5.93, 3.95, 8.98], [5.93, 5.93, 10.23], [3.95, 3.95, 11.42], [5.93, 5.93, 12.53], [3.95, 5.93, 13.79], [5.93, 3.93, 14.91], [3.97, 5.77, 16.16], [3.88, 3.88, 17.74], [5.85, 5.89, 18.5], [0.05, 7.83, 19.75], [5.93, 7.9, 6.69], [3.96, 9.88, 7.78], [5.93, 7.9, 8.98], [5.93, 9.88, 10.23], [3.95, 7.9, 11.42], [5.93, 9.88, 12.53], [3.95, 9.88, 13.79], [5.91, 7.9, 14.9], [3.94, 9.87, 16.1], [3.93, 7.86, 17.28], [5.92, 9.82, 18.37], [7.8, 11.79, 19.79], [2.38, 5.3, 31.71], [5.02, 4.31, 31.44], [3.7, 3.32, 29.18], [3.7, 6.28, 29.27], [2.38, 5.3, 26.73], [5.01, 4.31, 26.73], [3.71, 3.34, 24.28], [3.7, 6.28, 24.24], [2.42, 5.32, 21.66], [5.12, 4.22, 21.97], [2.38, 11.23, 31.71], [5.02, 10.24, 31.44], [3.7, 9.25, 29.18], [3.7, 0.35, 29.27], [2.38, 11.23, 26.73], [5.01, 10.24, 26.73], [3.69, 9.22, 24.07], [3.67, 0.33, 24.28], [2.19, 11.21, 21.74], [4.31, 9.76, 20.81], [5.01, 7.27, 31.71], [7.65, 6.28, 31.44], [6.33, 5.3, 29.18], [6.33, 8.26, 29.27], [5.01, 7.28, 26.73], [7.65, 6.29, 26.73], [6.4, 5.28, 24.36], [6.3, 8.28, 24.35], [5.26, 7.05, 21.9], [7.68, 5.95, 21.11], [5.01, 1.35, 31.71], [7.65, 0.36, 31.44], [6.33, 11.23, 29.18], [6.33, 2.33, 29.27], [5.01, 1.35, 26.73], [7.65, 0.36, 26.73], [6.29, 11.24, 24.43], [6.34, 2.31, 24.32], [5.02, 1.13, 21.83], [7.65, 0.45, 22.1], [7.65, 9.25, 31.71], [2.38, 8.26, 31.44], [1.06, 7.27, 29.18], [1.06, 10.24, 29.27], [7.65, 9.25, 26.73], [2.38, 8.26, 26.73], [0.99, 7.35, 24.0], [1.01, 10.24, 24.24], [7.09, 9.63, 21.73], [1.94, 8.12, 21.15], [7.65, 3.32, 31.71], [2.38, 2.33, 31.44], [1.06, 1.35, 29.18], [1.06, 4.31, 29.27], [7.65, 3.32, 26.73], [2.38, 2.33, 26.73], [1.12, 1.33, 24.38], [1.11, 4.35, 24.26], [7.72, 3.15, 21.97], [2.58, 2.42, 21.85]], "relaxed_positions_A": [[1.98, 11.85, 6.69], [0.0, 1.97, 7.78], [1.98, 11.85, 8.98], [1.98, 1.97, 10.23], [7.91, 11.86, 11.42], [1.98, 1.98, 12.53], [0.0, 1.98, 13.79], [1.97, 0.02, 14.96], [0.04, 1.93, 16.18], [0.0, 11.87, 17.55], [1.89, 1.95, 18.77], [4.03, 3.33, 20.25], [1.98, 3.95, 6.69], [0.0, 5.93, 7.78], [1.98, 3.95, 8.98], [1.98, 5.93, 10.23], [7.91, 3.95, 11.42], [1.98, 5.93, 12.53], [0.0, 5.93, 13.79], [1.96, 3.95, 14.94], [7.86, 5.98, 16.1], [7.89, 3.97, 17.28], [1.91, 6.0, 18.31], [3.82, 7.86, 19.69], [1.98, 7.9, 6.69], [0.0, 9.88, 7.78], [1.98, 7.9, 8.98], [1.98, 9.88, 10.23], [7.91, 7.9, 11.42], [1.98, 9.88, 12.53], [0.0, 9.88, 13.79], [1.96, 7.92, 14.96], [-0.01, 9.94, 16.18], [7.85, 7.92, 17.42], [1.95, 9.88, 18.44], [4.0, 11.74, 19.59], [5.93, 11.85, 6.69], [3.96, 1.97, 7.78], [5.93, 11.85, 8.98], [5.93, 1.97, 10.23], [3.95, 11.86, 11.42], [5.93, 1.98, 12.53], [3.95, 1.98, 13.79], [5.94, 0.01, 14.98], [3.89, 2.17, 16.28], [3.92, 0.06, 17.3], [5.98, 1.99, 18.41], [0.04, 4.18, 19.55], [5.93, 3.95, 6.69], [3.96, 5.93, 7.78], [5.93, 3.95, 8.98], [5.93, 5.93, 10.23], [3.95, 3.95, 11.42], [5.93, 5.93, 12.53], [3.95, 5.93, 13.79], [5.91, 3.94, 14.95], [3.95, 5.75, 16.21], [3.87, 3.92, 17.95], [5.86, 5.92, 18.48], [0.03, 7.84, 19.8], [5.93, 7.9, 6.69], [3.96, 9.88, 7.78], [5.93, 7.9, 8.98], [5.93, 9.88, 10.23], [3.95, 7.9, 11.42], [5.93, 9.88, 12.53], [3.95, 9.88, 13.79], [5.92, 7.92, 14.96], [3.94, 9.89, 16.12], [3.93, 7.86, 17.32], [5.93, 9.86, 18.41], [7.75, 11.88, 19.92], [2.41, 5.25, 31.69], [5.04, 4.26, 31.42], [3.72, 3.27, 29.16], [3.72, 6.23, 29.25], [2.4, 5.25, 26.71], [5.04, 4.26, 26.71], [3.76, 3.3, 24.31], [3.73, 6.23, 24.25], [2.41, 5.26, 21.77], [5.19, 4.14, 22.05], [2.41, 11.18, 31.69], [5.04, 10.19, 31.42], [3.72, 9.2, 29.16], [3.72, 0.3, 29.25], [2.4, 11.18, 26.71], [5.04, 10.19, 26.71], [3.72, 9.16, 24.1], [3.69, 0.27, 24.3], [2.16, 11.14, 21.8], [4.33, 9.8, 20.92], [5.04, 7.22, 31.69], [7.68, 6.23, 31.42], [6.36, 5.25, 29.16], [6.36, 8.21, 29.25], [5.04, 7.22, 26.71], [7.67, 6.24, 26.71], [6.45, 5.24, 24.37], [6.32, 8.21, 24.34], [5.27, 6.98, 21.91], [7.71, 5.94, 21.16], [5.04, 1.29, 31.69], [7.68, 0.31, 31.42], [6.36, 11.18, 29.16], [6.36, 2.28, 29.25], [5.04, 1.3, 26.71], [7.67, 0.31, 26.71], [6.3, 11.17, 24.47], [6.39, 2.27, 24.35], [5.04, 1.04, 21.91], [7.65, 0.38, 22.25], [7.68, 9.2, 31.69], [2.41, 8.21, 31.42], [1.09, 7.22, 29.16], [1.09, 10.19, 29.25], [7.67, 9.2, 26.71], [2.4, 8.21, 26.71], [1.02, 7.33, 24.04], [1.04, 10.19, 24.29], [7.07, 9.58, 21.8], [1.97, 8.03, 21.12], [7.68, 3.27, 31.69], [2.41, 2.28, 31.42], [1.09, 1.29, 29.16], [1.09, 4.26, 29.25], [7.67, 3.27, 26.71], [2.4, 2.28, 26.71], [1.15, 1.29, 24.43], [1.14, 4.29, 24.28], [7.77, 3.07, 21.98], [2.61, 2.36, 21.96]], "largest_force_eV_per_A": 0.042}, "notes_on_the_results": {"warnings": ["The joined cell has rearranged, moving an atom of Rh in HoRh by 1.2 Å, and another search could end elsewhere."]}, "run_times": ["structure search with the learned potential PET-MAD and D3 (132 atoms): 222 s on 16 vCPUs (AMD EPYC).", "r²SCAN+rVV10 relaxation of a slab in our DFT code, 3 runs (60 to 132 atoms): 59 to 313 s each on 16 vCPUs (AMD EPYC).", "r²SCAN+rVV10 single point of a slab in our DFT code, 3 runs (60 to 132 atoms): 67 to 421 s each on 16 vCPUs (AMD EPYC)."]}